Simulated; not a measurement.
{"formula": "Pr2Pt2In", "space_group": "P4/mbm", "property": "optical response and colour of a metal", "method": {"name": "r²SCAN", "program": "our DFT code", "known_error": "In our tests on 21 metals, its reflectance near 633 nm missed the measured one by 4 percentage points in the median, but by 19 to 28 in copper, TiN and AuAl₂, and in an earlier test by 38 in VN."}, "notes": ["The spectrum is that of independent particles, without local fields or spin–orbit coupling. The free electrons' damping isn't calculated, but taken as 0.1 eV. The transitions between bands are smeared by 0.1 eV, and their lifetimes, which would smooth peaks and dips, are left out.", "A reflectance is a flat surface's at normal incidence, and the colour is that of its mirror reflection in daylight. They and ε are means over polarisations. The film is free-standing and has that mean ε, and the sunlight is AM1.5G. The sphere is far smaller than the wavelength, and a value for a range is a mean over photon energy. The dip is the lowest clear local minimum from 390 to 750 nm, and its place is only rough.", "The 4f electrons of Pr are held in the core, so every transition from or to them is missing.", "The lowest plasmon is taken as the first energy at which ε₁ rises through zero with an ε₂ under 2, or under 5 if that zero is sharp. The strongest peak of energy loss can lie far higher. Over 8 eV ε₁ often grazes zero, so the plasmon can be many eV wide, and another zero could have counted. Its energy hasn't been tested against measurement.", "The remaining notes are on the crystal's structure and ground state.", "Pr is calculated as trivalent, with its 4f electrons held in the core, so their moment and levels are left out. Its PAW file is pslibrary's, regenerated with an added f projector that was set by agreement with VASP.", "The ground state's values with spin–orbit coupling are our DFT code's without it, plus the changes that VASP finds in r²SCAN, since our DFT code can't add it with our PAW files that hold 4f electrons in the core."], "structure": {"cell": {"a": 7.877, "c": 3.905}, "sites": [["Pr", "4g", 0.1735, 0.6735, 0], ["Pt", "4h", 0.3718, 0.8718, 0.5], ["In", "2b", 0, 0, 0.5]], "relaxed_in": "r²SCAN", "starting_structure": "a calculated one from the Open Quantum Materials Database"}, "values": {"unscreened_plasma_energy_of_free_electrons_eV": 4.03, "least_unscreened_plasma_energy_over_polarisations_eV": 3.85, "polarisation_of_plasmon_and_onset": "along c", "lowest_plasmon_eV": 10.22, "interband_onset_eV": null, "reflectance_percent": {"450 nm": 47, "550 nm": 47, "633 nm": 52, "650 nm": 52}, "permittivity_at_633_nm": {"ε1": -1.4, "ε2": 17}, "dip_in_reflectance": {"wavelength_nm": 540, "reflectance_percent": 46}, "interband_ε2": {"0.5 eV": 84, "0.75 eV": 60, "1 eV": 32, "1.25 eV": 22, "1.5 eV": 14, "2 eV": 16, "3 eV": 15, "5 eV": 6.4}, "plasmonic_quality_−ε1/ε2_at_633_nm": 0.08, "colour_CIELAB": {"L*": 75, "a*": 3, "b*": 1, "C*": 3}, "sunlight_absorbed_by_an_opaque_piece_percent": 41, "daylight_through_a_10_nm_film_percent": 30, "width_of_hyperbolic_range_eV": 0.0, "absorption_of_a_small_sphere_in_water_um2_per_um3": {"400 to 700 nm": 16, "700 to 1350 nm": 7.0}, "mean_interband_ε2_from_800_to_2500_nm": 40}, "ground_state": {"method": "r²SCAN", "program": "our DFT code", "energy_above_hull_meV_per_atom": 33, "magnetic_order_without_4f_moments": "none"}, "notes_on_the_results": {"notes": ["The free electrons' plasma energy is 4.03 eV (3.8 across c and 4.4 along c). The plasmon is given for light polarised along c, where the crystal conducts best. That polarisation's ε₁ first rises through zero at 1.67 eV, but with an ε₂ of 11 that is too damped to count as a plasmon. The lowest zero that is sharp, or has little loss, is the plasmon at 10.22 eV.", "For light polarised along c, the ε₂ of the transitions between bands is already over 1 at 0.3 eV, the lowest energy that is looked at, so no onset is given. A clear window, in which it stays under 1 just above the plasmon, is looked for only where the plasmon lies under 5 eV.", "At 633 nm, depending on the polarisation, it reflects 54% across c and 48% along c, a contrast of 6 points.", "Between 0.5 and 5 eV, a small sphere of it in water absorbs with its most prominent peak at 1.58 eV, where its cross-section for each volume is 13 μm² per μm³ and ε is −3.1 + 10i. By 5 eV that cross-section has risen further, to 79. The sphere's plasmon needs ε₁ near −3.5 and a small ε₂.", "From 2.04 eV to 2.64 eV, ε₁ is negative for one polarisation and positive for another, and that is the widest of several such stretches. But to count as hyperbolic it has to be larger in size than ε₂ in both, and no such range is 0.05 eV wide. Within that stretch it comes nearest at 2.12 eV, where ε is −3.0 + 17i across c and 2.9 + 8.9i along c."]}, "run_times": {"this_property": ["Our DFT code, r²SCAN single point with independent-particle optics (10 atoms, 252 k-points, 108 empty bands): 48 min on 4 vCPUs (AMD EPYC)."]}}